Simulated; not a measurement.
{"formula": "CuInCr4S8", "space_group": "F-43m", "property": "magnetic ordering temperature, exchange couplings and magnons", "method": {"name": "r²SCAN fit to collinear orders' energies, with a classical Monte Carlo", "program": "The DFT code and UppASD 6.0.2", "known_error": "On insulators in our tests, it came within a quarter of the measured ordering temperature for 8 of 17, and was mostly too high."}, "notes": ["The couplings are from the energies of collinear orders, with the relaxed crystal held. 11 runs were made, in cells of up to 28 atoms. The k-meshes have 25 to 64 points.", "The Curie–Weiss temperature is much rougher than an ordering temperature, and can have the wrong sign where couplings compete.", "A coupling's neighbours are the number of such pairs that an atom of its first site has, on average.", "With the same couplings, quantum spins S would have mean-field and Curie–Weiss temperatures (S + 1)/S times as large as these classical ones.", "For Cr, Mn, Fe and Ni, r²SCAN's couplings are about 1.2 to 2.2 times too strong (judging by Alaei et al., arXiv:2504.15764). Classical spins order too low, which partly hides that in the temperature.", "The remaining notes are on the crystal's structure and ground state.", "r²SCAN can choose the wrong magnetic order, or give one to a crystal that really has none."], "caution": "Some of these results are doubtful; see the notes after them.", "structure": {"cell": {"a": 10.073}, "sites": [["Cu", "4a", 0, 0, 0], ["In", "4c", 0.25, 0.25, 0.25], ["Cr", "16e", 0.6304, 0.6304, 0.6304], ["S", "16e", 0.3897, 0.3897, 0.3897], ["S", "16e", 0.8676, 0.8676, 0.8676]], "relaxed_in": "r²SCAN", "starting_structure": "a calculated one from the Materials Cloud three-dimensional crystals database, as copied in the data set Massive Atomic Diversity"}, "values": {"neel_temperature_K": null, "mean_field_temperature_K": 120, "curie_weiss_temperature_K": 48, "model_keeps_the_order": true, "magnon_bandwidth_meV": 30, "fastest_magnon_speed_km_per_s": 4.7, "mean_spins_with_what_they_induce_μB": {"Cr": 3.0}, "chief_couplings": [{"pair": "Cr–Cr", "distance_Å": 3.41, "neighbours": 3, "spins": "67% opposed", "J_meV": -0.8}, {"pair": "Cr–Cr", "distance_Å": 3.71, "neighbours": 3, "spins": "parallel", "J_meV": 8.8}, {"pair": "Cr–Cr", "distance_Å": 7.12, "neighbours": 6, "spins": "67% opposed", "J_meV": -1.1}, {"pair": "Cr–Cr", "distance_Å": 7.12, "neighbours": 6, "spins": "67% opposed", "J_meV": -0.8}]}, "ground_state": {"method": "r²SCAN", "program": "dft", "energy_above_hull_meV_per_atom": 0, "magnetic_order": "antiferromagnetic"}, "notes_on_the_results": {"notes": ["They are fitted to E = −Σ J e·e over pairs of unit vectors, so a positive J favours parallel spins. There are 5 couplings, out to 7.1 Å, which take in those of longer bonds. Of the couplings, 1 is too small to tell from none, and taken as none. The fit misses the energies by 0.34 meV per spin, where those energies span 26 meV per spin. So large a misfit could hide weak couplings that matter, so the results are rough.", "All of one atom's couplings add up to: Cr +31.1 meV. In such a sum each counts as positive where it favours this order. In the model, parallel spins lie 9.3 meV per spin above this order, with the structure held.", "In the model this order is stable against every small turn, so no spiral, canting or other order lies lower.", "In a classical Monte Carlo (UppASD) it orders at 22 K, against 120 K in mean field. In two directions or three the order has next to no stiffness against a slow twist, since its couplings are weak there, or cancel. The Monte Carlo's figure then rests on what little holds the order together, and on the shape of the sample that was simulated, so it isn't given as a value. Whether and where the real crystal orders would also depend on quantum fluctuations and on the anisotropy, which is left out.", "The magnons are from linear spin-wave theory without anisotropy. The long waves' speed in the slowest direction couldn't be settled.", "The remaining notes are on the crystal's structure and ground state.", "In its magnetic order, a distortion strains the crystal by up to 0.3% and shifts atoms by up to 0.01 Å, which is averaged out in the structure that is given.", "Without a U, the gap in r²SCAN of a compound with moments on an open d shell can be several times too narrow."]}, "run_times": {"this_property": ["r²SCAN single point, 8 runs (spin-polarised): from 15 s (14 atoms, 4×4×4 k-mesh) to 87 s (28 atoms, 25 k-points) on 4 vCPUs, summing to 7.6 min.", "r²SCAN single point, 3 runs (28 atoms, spin-polarised): from 63 s to 85 s (both of those: 25 k-points) on 16 vCPUs (AMD EPYC), summing to 3.9 min.", "UppASD, classical Heisenberg Monte Carlo temperature scan with the model's ground state and spin waves (8 spins and 72 couplings per cell, supercells of some thousands of spins): 23 s on 16 vCPUs (Intel Xeon).", "Together these used 99 vCPU-minutes."]}}